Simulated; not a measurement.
{"material": "amorphous SiO₂/largely crystalline HfO₂ with an oxide layer of 75% Sc and 25% Mo", "family": "dipole layers between amorphous silica and largely crystalline hafnia", "design": {"dopant": "Sc", "codopant": "Mo", "share": 25}, "added_cations_1e14_per_cm2": {"Mo": 1.81, "Sc": 5.44}, "method": "Learned potentials made this structure. NEP89 quenched the two films, and PET-MAD relaxed them, and then, with every mass set to 25 u, melted the middle of the stack at 5000 K, held it at 3200 K for 4.5 ps, cooled it to 1400 K in 9 ps and then to 100 K, and relaxed it. r²SCAN at 500 eV (PAW, Γ point, dipole correction) then relaxed it for up to 12 steps, towards 0.12 eV/Å. Atoms tagged 0 stayed where the potentials put them, and those tagged 2 moved as one body. The undoped stacks' and crystalline oxides' values were calculated beforehand in the DFT code, with the same PAW files. A threshold shift is the vacuum step of a blank, which is the same stack with a layer of HfO₂, less this stack's.", "check_against_measurements": "This method missed its check: for six elements, differences between mean shifts were 0.32 V off, where 0.25 was allowed and predicting no change gives 0.44. That supports a large change's direction, and not its size. The other quantities are unchecked. No measured shift was compared for Mo. Measured with Sc alone, in other stacks: −0.05 V for a whole film of its oxide, with fixed charge taken out (Adachi et al., ECS Transactions 11(4), 157, 2007).", "limits": "There is no silicon channel, gate metal or fixed charge, and the layer was put at the interface by hand. The potentials have no explicit long-range electrostatics. PET-MAD's energies favour large dipoles more than r²SCAN's do, so it probably exaggerates differences between layers. The slab's free faces can set its gap. The melt's height is fixed by an assumed volume for each oxide, which the added thickness mostly repeats.", "note": "This is one small glass. Its step scatters from glass to glass by 0.6 to 1.2 V, depending on the layer, so only the mean of many is a prediction. A state's shares are as the DFT code divides it among the atoms, and another division would give other shares.", "zero_of_the_shifts": "The blank only adds HfO₂ to HfO₂, which should shift nothing, yet its vacuum step lies 0.26 ± 0.05 V from that of the stack with no layer, for an unknown cause. So the zero of these shifts is unsure by about that much, and those from the blank were mostly more negative than the measured ones. This layer's mean shift is negative from the blank and positive from the stack with no layer, so the calculation doesn't show which way it moves a threshold.", "threshold_shift_of_all_cells_V": {"mean": -0.052, "standard_error": 0.078, "cells": 125, "mean_from_the_stack_with_no_layer": 0.204}, "r2SCAN": {"vacuum_step_hafnia_less_silica_eV": -2.7, "slab_gap_eV": 1.721, "highest_filled_state_shares": {"O": 0.95, "Si": 0.03, "Hf": 0.0, "Sc": 0.02, "Mo": 0.0}, "lowest_empty_state_shares": {"O": 0.36, "Si": 0.0, "Hf": 0.03, "Sc": 0.03, "Mo": 0.57}, "threshold_shift_V": 0.839, "largest_force_left_eV_per_angstrom": 0.102, "dopants": {"Mo": {"effective_coordination_number": 3.98, "oxygen_bond_angstrom": 1.796, "share_of_its_oxygens_on_Si": 0.11, "share_of_its_oxygens_on_Hf": 0.44}, "Sc": {"effective_coordination_number": 4.16, "oxygen_bond_angstrom": 2.011, "share_of_its_oxygens_on_Si": 0.55, "share_of_its_oxygens_on_Hf": 0.4}}, "Si_O_Si_bridges": 40, "oxygens_on_one_Si": 16, "O_O_bonds": 0}, "structure_from_the_learned_potentials": {"cell_angstrom": [10.5, 10.5, 29.0], "elements": "O O O O Si O Si O O O O O Si O O Si Si Si O Si Si O O O Si O Si O O Si O O O Si O O O O O Si Si O O Si O O O O O Si Si O O O O O O Si Si O Si O O O Si Si O O Si O O Si O Hf Hf O O O O O O O O O O O O Hf O O Hf Hf O O O Hf Hf O O Hf O Hf Hf O Hf Hf Hf Hf O O Hf O Hf O O O O O O O O O O Hf O O O O Hf Hf Hf Hf O O O O Hf O Hf O O Hf O O Sc Sc O O Sc Mo O O O O O O O Sc O Sc O O O O Sc Mo O", "tags": "01001111001000010100011011110001001000001110110010001011111100011010110121211222221112211222122211121112112111222212111121112122211212222221211111111111111111111111111", "positions_angstrom": [[7.958, 3.794, 7.58], [5.853, 8.318, 9.999], [5.118, 6.359, 5.28], [9.864, 5.05, 6.029], [2.93, 9.624, 9.514], [0.825, 3.004, 9.753], [3.544, 4.667, 10.585], [3.852, 0.034, 12.663], [9.252, 0.925, 7.731], [0.346, 1.408, 5.598], [4.337, 6.049, 10.244], [6.62, 9.999, 7.594], [1.799, 3.466, 8.542], [5.679, 4.941, 7.369], [5.818, 0.955, 5.421], [0.481, 8.009, 11.928], [1.825, 1.175, 6.276], [1.661, 8.718, 15.719], [1.164, 7.209, 6.487], [4.845, 2.131, 5.972], [5.746, 4.946, 5.736], [6.364, 3.254, 9.63], [4.308, 3.887, 11.792], [1.703, 10.051, 6.281], [2.319, 10.225, 13.128], [0.08, 8.832, 15.43], [8.49, 6.656, 11.924], [9.24, 5.134, 12.144], [5.318, 7.782, 7.61], [0.31, 5.913, 7.061], [3.46, 8.271, 5.935], [1.212, 6.872, 12.804], [8.858, 8.914, 8.76], [5.643, 9.071, 8.543], [3.239, 8.442, 10.579], [2.117, 8.838, 8.36], [7.311, 4.863, 5.271], [4.976, 3.59, 5.22], [1.847, 2.175, 7.564], [2.095, 8.552, 6.762], [9.478, 7.532, 9.352], [6.234, 10.436, 13.977], [7.488, 0.763, 9.663], [9.296, 1.217, 6.102], [8.061, 2.749, 11.39], [3.264, 3.857, 9.196], [4.357, 10.012, 8.861], [9.771, 6.56, 8.086], [8.37, 6.791, 10.315], [6.4, 3.652, 8.053], [5.002, 7.804, 6.01], [8.697, 2.614, 5.526], [0.3, 7.735, 10.319], [8.28, 0.032, 5.552], [9.911, 0.294, 10.269], [4.466, 5.104, 14.597], [4.748, 7.564, 12.37], [8.878, 0.073, 9.076], [5.245, 0.79, 12.979], [1.243, 9.395, 12.238], [6.719, 10.214, 5.957], [3.318, 1.574, 5.698], [5.481, 2.404, 7.482], [1.572, 1.172, 13.147], [6.91, 1.997, 10.527], [8.514, 4.124, 6.083], [2.275, 0.419, 10.145], [6.064, 8.851, 5.332], [8.678, 3.584, 12.59], [9.418, 7.888, 12.451], [1.253, 4.799, 7.793], [4.586, 7.573, 10.782], [6.526, 2.521, 21.957], [9.437, 9.463, 19.518], [7.991, 2.518, 23.349], [9.866, 10.36, 17.75], [0.099, 4.388, 20.095], [1.273, 6.021, 21.96], [1.274, 9.526, 21.956], [1.276, 2.524, 21.966], [9.249, 9.534, 21.759], [4.037, 7.775, 23.716], [6.281, 2.754, 17.217], [2.182, 7.21, 15.973], [2.524, 5.727, 19.291], [6.843, 4.266, 23.779], [4.0, 9.535, 21.76], [1.464, 4.425, 18.307], [2.748, 4.447, 16.877], [4.036, 4.273, 23.726], [5.413, 7.769, 22.25], [7.996, 6.018, 23.348], [7.223, 6.269, 19.335], [1.598, 7.774, 23.768], [9.252, 2.522, 21.767], [5.407, 0.771, 22.249], [3.749, 6.051, 16.186], [1.306, 1.299, 16.091], [7.43, 9.612, 19.17], [0.157, 0.774, 22.251], [5.21, 0.718, 19.999], [6.852, 7.95, 18.211], [4.068, 9.708, 19.613], [6.849, 7.769, 23.775], [4.368, 5.964, 19.71], [6.412, 0.955, 18.318], [7.996, 9.523, 23.345], [6.647, 4.412, 18.241], [10.318, 0.705, 20.196], [0.998, 2.418, 18.511], [2.746, 6.021, 23.345], [6.523, 9.52, 21.96], [2.744, 2.522, 23.354], [9.283, 4.273, 23.723], [5.414, 4.29, 19.913], [1.592, 0.771, 23.778], [7.631, 5.321, 16.493], [2.265, 10.437, 19.358], [5.148, 6.03, 17.761], [8.548, 4.173, 18.763], [9.283, 0.77, 23.724], [10.403, 7.754, 20.171], [7.903, 1.715, 19.242], [9.258, 6.115, 19.548], [6.84, 0.771, 23.774], [7.834, 3.449, 13.949], [4.034, 0.774, 23.722], [1.595, 4.275, 23.78], [0.161, 7.774, 22.247], [9.627, 2.51, 19.675], [9.011, 9.854, 16.075], [0.16, 4.271, 22.254], [8.879, 7.747, 18.279], [9.25, 6.024, 21.763], [9.288, 7.775, 23.716], [4.003, 6.019, 21.763], [2.745, 9.526, 23.344], [4.001, 2.526, 21.768], [5.408, 4.268, 22.254], [10.451, 5.644, 17.652], [6.524, 6.017, 21.964], [0.859, 4.947, 12.732], [5.023, 7.864, 19.99], [9.861, 3.386, 16.09], [7.084, 1.877, 15.015], [5.567, 6.599, 13.727], [7.062, 0.422, 16.466], [2.526, 9.467, 14.551], [0.354, 2.094, 14.482], [9.382, 5.055, 16.205], [5.085, 2.068, 14.034], [3.608, 1.378, 17.555], [9.923, 5.767, 14.755], [1.815, 3.84, 14.066], [7.246, 6.475, 12.857], [9.077, 0.982, 14.882], [5.199, 9.483, 17.825], [3.766, 3.535, 13.601], [5.88, 1.316, 11.593], [5.704, 9.397, 15.69], [7.392, 8.46, 16.274], [4.961, 7.594, 15.389], [2.066, 4.891, 11.262], [2.093, 9.534, 17.083], [0.812, 1.433, 10.889], [1.987, 0.856, 17.687], [10.209, 3.028, 12.762]]}, "structure_after_r2SCAN": {"cell_angstrom": [10.5, 10.5, 29.0], "elements": "O O O O Si O Si O O O O O Si O O Si Si Si O Si Si O O O Si O Si O O Si O O O Si O O O O O Si Si O O Si O O O O O Si Si O O O O O O Si Si O Si O O O Si Si O O Si O O Si O Hf Hf O O O O O O O O O O O O Hf O O Hf Hf O O O Hf Hf O O Hf O Hf Hf O Hf Hf Hf Hf O O Hf O Hf O O O O O O O O O O Hf O O O O Hf Hf Hf Hf O O O O Hf O Hf O O Hf O O Sc Sc O O Sc Mo O O O O O O O Sc O Sc O O O O Sc Mo O", "tags": "01001111001000010100011011110001001000001110110010001011111100011010110121211222221112211222122211121112112111222212111121112122211212222221211111111111111111111111111", "positions_angstrom": [[7.958, 3.794, 7.58], [5.902, 8.343, 9.992], [5.118, 6.359, 5.28], [9.864, 5.05, 6.029], [2.944, 9.598, 9.512], [0.859, 3.02, 9.777], [3.629, 4.673, 10.524], [4.046, 0.004, 12.542], [9.252, 0.925, 7.731], [0.346, 1.408, 5.598], [4.464, 6.033, 10.199], [6.62, 9.999, 7.594], [1.799, 3.466, 8.542], [5.679, 4.941, 7.369], [5.818, 0.955, 5.421], [0.575, 8.046, 11.895], [1.825, 1.175, 6.276], [2.009, 8.818, 15.723], [1.164, 7.209, 6.487], [4.845, 2.131, 5.972], [5.746, 4.946, 5.736], [6.392, 3.278, 9.638], [4.355, 3.895, 11.762], [1.703, 10.051, 6.281], [2.502, 10.235, 13.022], [0.406, 8.88, 15.543], [8.629, 6.658, 11.907], [9.452, 5.167, 12.058], [5.318, 7.782, 7.61], [0.31, 5.913, 7.061], [3.46, 8.271, 5.935], [1.349, 6.932, 12.758], [8.858, 8.914, 8.76], [5.643, 9.071, 8.543], [3.274, 8.392, 10.551], [2.117, 8.838, 8.36], [7.311, 4.863, 5.271], [4.976, 3.59, 5.22], [1.847, 2.175, 7.564], [2.095, 8.552, 6.762], [9.512, 7.55, 9.336], [6.444, 10.471, 13.896], [7.525, 0.762, 9.651], [9.296, 1.217, 6.102], [8.307, 2.791, 11.204], [3.295, 3.848, 9.16], [4.357, 10.012, 8.861], [9.771, 6.56, 8.086], [8.424, 6.818, 10.322], [6.4, 3.652, 8.053], [5.002, 7.804, 6.01], [8.697, 2.614, 5.526], [0.342, 7.771, 10.295], [8.28, 0.032, 5.552], [9.951, 0.285, 10.259], [4.767, 5.341, 14.582], [4.841, 7.584, 12.325], [8.91, 0.065, 9.068], [5.366, 0.831, 12.95], [1.323, 9.436, 12.233], [6.719, 10.214, 5.957], [3.318, 1.574, 5.698], [5.481, 2.404, 7.482], [1.81, 1.204, 13.075], [7.044, 2.048, 10.48], [8.514, 4.124, 6.083], [2.313, 0.385, 10.187], [6.064, 8.851, 5.332], [8.928, 3.602, 12.417], [9.525, 7.901, 12.462], [1.253, 4.799, 7.793], [4.648, 7.559, 10.738], [7.009, 2.893, 21.969], [9.927, 9.823, 19.541], [8.474, 2.891, 23.362], [10.41, 10.643, 17.745], [0.598, 4.737, 20.088], [1.756, 6.393, 21.972], [1.756, 9.898, 21.969], [1.759, 2.896, 21.979], [9.732, 9.906, 21.771], [4.52, 8.147, 23.728], [6.424, 3.089, 17.7], [2.558, 7.324, 16.006], [2.944, 6.057, 19.224], [7.326, 4.639, 23.791], [4.483, 9.908, 21.773], [1.918, 4.683, 18.271], [3.231, 4.624, 16.88], [4.518, 4.645, 23.739], [5.896, 8.142, 22.262], [8.479, 6.39, 23.361], [7.76, 6.618, 19.396], [2.081, 8.146, 23.781], [9.734, 2.894, 21.78], [5.89, 1.144, 22.261], [4.185, 6.267, 16.227], [1.658, 1.455, 16.023], [7.92, 9.899, 19.222], [0.64, 1.146, 22.264], [5.674, 1.055, 20.02], [7.311, 8.268, 18.29], [4.508, 10.058, 19.628], [7.332, 8.141, 23.787], [4.752, 6.342, 19.735], [6.875, 1.278, 18.341], [8.479, 9.895, 23.358], [7.069, 4.775, 18.35], [10.829, 1.048, 20.222], [1.399, 2.699, 18.448], [3.228, 6.393, 23.358], [7.006, 9.893, 21.972], [3.227, 2.895, 23.366], [9.766, 4.645, 23.735], [5.849, 4.742, 20.04], [2.075, 1.143, 23.79], [7.99, 5.462, 16.5], [2.662, 10.621, 19.318], [5.605, 6.361, 17.819], [8.979, 4.473, 18.825], [9.766, 1.143, 23.736], [10.878, 8.109, 20.176], [8.498, 1.916, 19.142], [9.773, 6.455, 19.517], [7.323, 1.144, 23.787], [8.085, 3.408, 13.768], [4.517, 1.146, 23.735], [2.078, 4.647, 23.793], [0.644, 8.146, 22.259], [10.117, 2.838, 19.672], [9.433, 9.991, 16.169], [0.642, 4.643, 22.267], [9.368, 8.087, 18.242], [9.733, 6.396, 21.775], [9.771, 8.147, 23.728], [4.486, 6.391, 21.775], [3.228, 9.898, 23.356], [4.484, 2.898, 21.78], [5.891, 4.64, 22.266], [10.866, 5.802, 17.552], [7.007, 6.389, 21.976], [1.05, 5.007, 12.678], [5.49, 8.22, 20.007], [10.097, 3.428, 16.058], [7.582, 1.678, 14.591], [5.808, 6.868, 13.722], [7.4, 0.799, 16.395], [2.746, 9.506, 14.453], [0.722, 2.205, 14.392], [9.727, 5.121, 16.192], [5.163, 2.056, 14.026], [3.916, 1.563, 17.51], [10.229, 5.74, 14.684], [2.052, 3.897, 14.005], [7.409, 6.382, 12.847], [9.478, 0.921, 14.747], [5.647, 9.802, 17.872], [4.051, 3.688, 13.64], [6.11, 1.434, 11.663], [6.016, 9.662, 15.783], [7.743, 8.759, 16.333], [5.31, 7.861, 15.442], [2.161, 5.008, 11.156], [2.508, 9.707, 17.008], [0.852, 1.436, 10.889], [2.308, 1.019, 17.628], [10.451, 3.047, 12.649]]}, "run_times": ["melt and quench of 2 cells with the learned potential PET-MAD, 64 runs (167 atoms): 2,486 to 5,265 s each on 4 vCPUs (AMD EPYC, Intel Xeon).", "r²SCAN relaxation, 127 runs (167 atoms): 100 to 968 s each on 16 vCPUs (AMD EPYC, Intel Xeon).", "HSE06 single point, 4 runs (167 atoms): 435 to 449 s each on 16 vCPUs (AMD EPYC)."]}